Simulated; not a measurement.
{"formula": "Rh2CrAl", "space_group": "Fm-3m", "property": "magnetocrystalline anisotropy and orbital moments", "method": {"name": "r²SCAN with spin–orbit coupling, in the projected form, by second variation, summed by tetrahedra", "program": "dft", "known_error": "On 20 ferromagnetic metals in our tests, given their measured structures and orders, it had the measured easy direction for 16 and the anisotropy constant within a factor of two for 10, but another order can reverse its sign. r²SCAN has no unique form for spins that can tilt. On 60 random magnets with small cells, in the DFT code but with smearing, older PAW data and coarser k-meshes, the spin–orbit part in its multicollinear form, which we trust less, differed from the projected form's by a median of 21%, and had the other sign for 6. In the projected form, second variation came within 10% of self-consistent runs for 56 of the 58 of those that had both."}, "notes": ["In the calculated order, spins are opposed in half of the Cr–Cr pairs at 4.25 Å and in all at 6.01 Å. The real crystal's pattern can be another.", "The anisotropy is for 0 K, and includes the dipolar energy. We haven't tested the orbital moments against measurements.", "The remaining notes are on the crystal's structure and ground state.", "r²SCAN puts the magnetic metals Cr, Fe and Co too low in energy beside many of their compounds, so one that has been made can seem unstable, most of all where that element is among its competing phases.", "r²SCAN can give a metal moments that are too large, or that the real one lacks, and can choose the wrong order."], "caution": "The crystal's structure or ground state is in some doubt; see the notes after the results.", "structure": {"cell": {"a": 6.008}, "sites": [["Rh", "8c", 0.25, 0.25, 0.25], ["Cr", "4a", 0, 0, 0], ["Al", "4b", 0.5, 0.5, 0.5]], "relaxed_in": "r²SCAN", "starting_structure": "a calculated one from the Alexandria database"}, "values": {"anisotropy_constant_MJ_per_m3": -1.34, "anisotropy_energy_meV_per_magnetic_atom": -0.45, "easy_plane_at_right_angles_to": "[1 1 −1]", "direction_is_clear_of_the_k_point_error": true, "orbital_moments_μB": {"spins along [1 1 −1]": {"Rh": -0.009, "Cr": 0.011}, "spins along [1 −1 0]": {"Rh": -0.003, "Cr": 0.024}}}, "ground_state": {"method": "r²SCAN", "program": "dft", "energy_above_hull_meV_per_atom": 17, "magnetic_order": "antiferromagnetic"}, "notes_on_the_results": {"notes": ["Spin–orbit coupling is added to the collinear state by second variation. In r²SCAN the spin moments within atomic spheres are Rh ±0.07, Cr ±2.90 μB.", "The spins lie in the plane at right angles to [1 1 −1]. Along [1 1 −1] they cost 0.45 meV per magnetic atom more, so K = −1.34 MJ/m³, to within about 0.15 from the k-points and how they are summed. The order has less symmetry than the crystal, and this is for the domain whose spins are reversed by the shortest step along [110] and kept by that along [011].", "In meV per magnetic atom, the energy along [1 −1 0] less that along [1 1 −1] is made of −0.296 from spin–orbit coupling in second variation with smearing, −0.100 from removing the smearing and −0.058 from the dipolar fields between the atoms (without a sample's shape). Half the change in each element's spin–orbit energy is Rh −0.427, Cr +0.165, Al −0.002. That splits what two elements cause together equally between them, and would add up to the first part if second order were exact.", "Orbital moments are means over a site's atoms, projected on orthogonalised (Löwdin) atomic orbitals, in second variation, and positive where parallel to the atom's spin.", "The dipolar part is summed over the spin density of the run without spin–orbit coupling. It leaves out each atom's field on itself, taking an atom to be all the points that lie nearest to it.", "In its projected form, r²SCAN sees the spin density only along the direction that is being tested, so a tilt of the spins away from that direction has no exchange field.", "The finest k-mesh has 10,584 points. The directions' energies are summed on it by tetrahedra, which have no smearing but converge more slowly with the k-mesh. The density, the spin and orbital moments and the elements' shares have a Gaussian smearing of 0.1 eV. The PAW data and the cutoff, of 528 eV, are the defaults of the DFT code.", "The remaining notes are on the crystal's structure and ground state.", "In its magnetic order, a distortion strains the crystal by up to 0.2%, which is averaged out in the structure that is given."]}, "run_times": {"this_property": ["r²SCAN single point (8 atoms, 392 k-points, spin-polarised): 36 s on 4 vCPUs (Intel Xeon).", "NumPy and SciPy, dipolar sum over the spin density: 7 s on 4 vCPUs (Intel Xeon).", "r²SCAN single point with force-theorem magnetic anisotropy, continued from the converged state, 3 runs (8 atoms, 392 k-points, spin-polarised): from 1.9 min to 11 min (10,584-point k-mesh for the non-self-consistent bands) on 4 vCPUs (Intel Xeon), summing to 19 min.", "Together these used 79 vCPU-minutes."]}}